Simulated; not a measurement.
{"formula": "Cs3Tl2PuO6", "space_group": "C2/m", "property": "relaxed structure and formation energy", "method": {"name": "r²SCAN", "program": "dft", "known_error": "On compounds of Pa to Cm in our tests, with or without rVV10, it missed over 50 measured formation enthalpies by 0.07 to 0.08 eV per atom and 147 volumes by 2.2% on average."}, "notes": ["The values with spin–orbit coupling rest on a further run, with no atom moved and the spins started along c. All the others leave it out. With Pa to Cm we haven't tested the coupling's effect on the formation energy against measurement, and it can differ much between functionals and between programs.", "The hull is built from a list of measured and predicted phases of these elements, in the same method. Most of those were relaxed by a learned potential and then loosely by DFT, which in a few left the potential's cell as it was.", "In our tests the cohesive energies of Th to Cm missed by up to 1 eV per atom.", "Without spin–orbit coupling, which lowers free atoms of Tl, Pb, Bi and Po, the cohesive energy is too high.", "The density takes Pu's mass number as 244.", "A label such as Cs1 counts that element's sites, in the structure's order.", "The formation energy is relative to bcc Cs, hcp Tl, distorted δ-Pu (not its usual form, antiferromagnetic in r²SCAN, unlike the real metal) and O₂ molecules.", "Our list of phases has no other structure of this formula, so none was compared.", "A partly filled 5f shell has several states in r²SCAN, and a calculation can end in one that is up to 0.1 eV per atom above the lowest, with another gap and another ranking of the magnetic orders.", "The moments on plutonium are the spins alone, without the orbital moment, which opposes the spin and is usually as large or larger. The real moments on plutonium, and their order, may be quite different, or they may vanish.", "Plutonium has no stable isotope, so this crystal is radioactive.", "With spin–orbit coupling a gap in r²SCAN is usually too narrow, so it needn't be nearer the real one than the gap without.", "r²SCAN can choose the wrong magnetic order, or give one to a crystal that really has none."], "caution": "Some of these results are doubtful; see the notes after them.", "structure": {"cell": {"a": 7.151, "b": 11.423, "c": 6.955, "beta": 110.97}, "sites": [["Cs", "2a", 0, 0, 0], ["Cs", "4g", 0, 0.3242, 0], ["Tl", "4h", 0, 0.1864, 0.5], ["Pu", "2d", 0, 0.5, 0.5], ["O", "4i", 0.3505, 0, 0.6813], ["O", "8j", 0.1812, 0.3694, 0.6799]], "relaxed_in": "r²SCAN", "before_relaxation": {"source": "a calculated one from the Alexandria database", "space_group": "C2/m", "cell": {"a": 7.544, "b": 11.616, "c": 7.088, "beta": 113.32}, "sites": [["Cs", "2a", 0, 0, 0], ["Cs", "4g", 0, 0.3276, 0], ["Tl", "4h", 0, 0.1954, 0.5], ["Pu", "2d", 0, 0.5, 0.5], ["O", "4i", 0.3562, 0, 0.6737], ["O", "8j", 0.1764, 0.3699, 0.6869]]}}, "values": {"formation_energy_eV_per_atom": -1.773, "energy_above_hull_meV_per_atom": 62, "cohesive_energy_eV_per_atom": 3.98, "band_gap_eV": 2.04, "gap_is_direct": true, "least_direct_gap_eV": 2.04, "density_g_per_cm3": 7.18, "volume_Å3_per_atom": 22.11, "magnetic_order": "ferromagnetic", "kind_of_order_is_decided_in_this_method": false, "net_moment_μB_per_formula_unit": 1.0, "formation_energy_with_spin_orbit_eV_per_atom": -1.798, "band_gap_with_spin_orbit_eV": 1.69, "dimensions_of_bonding": 3, "is_polar": false, "nearest_neighbours_Å": {"Pu–O": 1.92, "Tl–O": 2.54, "Cs–O": 2.9}, "neighbours": {"Cs1": "6 O (4 at 2.96 and 2 at 3.90 Å) and 2 Cs at 3.70 Å [4 more O at 4.37 to 4.50 Å]", "Cs2": "6 O (2 at 2.90, 2 at 2.99 and 2 at 3.38 Å)", "Tl": "4 O (2 at 2.54 and 2 at 3.03 Å, the nearest two 69° apart) [TlO₄, with angles of 69, 93, 107 and 156°; 2 more O at 3.18 Å]", "Pu": "6 O (2 at 1.92 and 4 at 2.08 Å) [PuO₆ octahedron]", "O1": "1 Pu at 1.92 Å and 3 Cs (2 at 2.90 and 1 at 3.90 Å)", "O2": "1 Pu at 2.08 Å, 2 Tl at 2.54 and 3.03 Å and 3 Cs (1 at 2.96, 1 at 2.99 and 1 at 3.38 Å)"}, "shortest_distances_of_other_pairs_Å": {"Tl–Pu": 3.58, "Cs–Tl": 3.82, "Tl–Tl": 3.86, "Cs–Pu": 4.0}, "lowest_mixture_of_other_formulas": [{"formula": "Cs2PuO4", "space_group": "I4/mmm", "share_of_atoms": 0.408, "formation_energy_eV_per_atom": -2.454, "structure_is_from": "the Materials Project"}, {"formula": "Cs5PuO6", "space_group": "C2/m", "share_of_atoms": 0.3, "formation_energy_eV_per_atom": -2.05, "structure_is_from": "Alexandria"}, {"formula": "Tl4O3", "space_group": "P2_1/m", "share_of_atoms": 0.204, "formation_energy_eV_per_atom": -0.727, "structure_is_from": "the Materials Project"}, {"formula": "Cs2Tl12O7", "space_group": "P-3", "share_of_atoms": 0.087, "formation_energy_eV_per_atom": -0.789, "structure_is_by_analogy": true}], "energy_above_that_mixture_meV_per_atom": 62}, "notes_on_the_results": {"notes": ["DFT reaches this structure both by itself and after a learned potential has taken the relaxation's first steps. No distortion of lower symmetry was looked for, except any that an order of spins or orbitals brings, so the crystal may be unstable against one.", "Another state ties with parallel spins, which are shown by convention.", "The lowest orders that were compared lie within 1 meV per magnetic atom of each other, so in this method the crystal would order only below about 10 K, if at all, unless other pairs of spins couple more strongly.", "Through its 4 O, Tl shares edges with 2 Tl and 1 Pu, and corners with 2 Pu. Through its 6 O, Pu shares edges with 2 Tl, and corners with 4 Tl. That count leaves out Cs.", "The magnetic order is undecided, since the lowest states are too close to rank with confidence.", "The band gap is direct, at the zone-boundary point k = (0.5, 0.5, 0). Both edges of the gap belong to the majority spin. r²SCAN puts the filled 5f levels of plutonium too high and the empty ones too low, so the real gap may be much wider than r²SCAN's, as it was by 1.5 to 2 eV in our tests of three dioxides. Here k is in the reciprocal axes of the conventional cell."]}, "run_times": {"relaxation_and_ground_state": ["The learned potential PET-OMat, first guess at the structure, which DFT may not use (12 atoms): 12 s on 4 vCPUs (AMD EPYC).", "r²SCAN single point, 9 runs: from 16 s (12 atoms, 32 k-points, light settings) to 62 s (12 atoms, 36 k-points, spin-polarised) on 4 vCPUs (Intel Xeon), summing to 6.0 min.", "r²SCAN single point, 13 runs (spin-polarised): from 11 s (24 atoms, 21 k-points, light settings) to 79 s (24 atoms, 80 k-points) on 16 vCPUs, summing to 7.2 min.", "r²SCAN relaxation, 3 runs (12 atoms, spin-polarised): from 22 s (32 k-points, 2 steps) to 3.8 min (36 k-points, 22 steps) on 16 vCPUs (Intel Xeon), summing to 5.0 min.", "r²SCAN single point with band energies, 2 runs (12 atoms, 160 k-points, spin-polarised): 34 s (bands at 68 k-points) and 37 s (bands at 14 k-points) on 16 vCPUs (Intel Xeon).", "r²SCAN single point with band energies (12 atoms, 3×3×3 k-mesh, bands at 13 k-points, spin-polarised): 51 s on 4 vCPUs (Intel Xeon).", "r²SCAN+SOC single point with band energies, 2 runs (12 atoms, 3×3×3 k-mesh): 63 s (bands at 13 k-points) and 4.4 min (with a search for the band edges over many further k-points) on 16 vCPUs.", "Together these used 5.5 vCPU-hours."]}}